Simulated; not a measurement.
{"step": "O3* → O2* + O*", "covered_by": "CH3*, 6 in the cell, or 5.9 a nm²", "face": "Ru(0001)", "about": "Part of a network of reactions for the thermal atomic layer deposition of Ru on itself. The slab was cut from the crystal at rev-vdW-DF2's lattice (a = 2.711, c = 4.276 Å), and is 6.4 Å thick, with its lowest 50% of atoms held. In rev-vdW-DF2's tests of this slab with Cl, CO and an adatom, a finer k-mesh than the energies' moved an energy of adsorption by up to 0.01 eV (0.5%), a wider cell (where the site was the same) by 0.01 eV (0.6%), and more held layers by 0.07 eV (3.3%), where the percentages are of those energies' mean size.", "method": "Plane-wave PAW DFT in our DFT code. rev-vdW-DF2 made the structures and vibrations, from starts that learned potentials proposed, and r²SCAN+rVV10, optB88-vdW and RPBE are single points on those structures. optB88-vdW is close kin to rev-vdW-DF2, so their agreement shows little. RPBE has no dispersion, so it binds large fragments too weakly, to the slab and to each other. A star marks what is adsorbed. Energies are electronic, with no zero-point energy unless they say so. PET-MAD ran with D3 dispersion. The slab is Ru64, with its lowest 32 atoms held, in a cell of 1.02 nm² by 22.5 Å, with a dipole correction. Its k-mesh is 2×2 shifted for structures and 3×3 shifted for energies, which are extrapolated from a Gaussian smearing of 0.2 eV. Each energy had a search for lower electronic states. rev-vdW-DF2's also tested for a magnet, and the other methods have spin only where it found one. In a bond or a structure the slab's atoms are marked (s) and the layer's (l), and z is from the slab's highest atom under the layer alone. Atoms count as bonded within 1.22 times the sum of their covalent radii plus 0.1 Å, and hollows of different stacking aren't told apart. Wavenumbers are with the slab held still, so by the reduced mass the stretch of a bond to one of its atoms is too low, by up to about half where that atom is much the lighter. The layer is held still too, so the stretch of a heavy atom's bond to one of its light atoms can be several times too low. The layer's copies are spectators, and whatever the equation names is added to them. Every structure has that same count, which stay whole on the slab but are arranged anew, and its energy is taken against the layer alone, as its own search arranged it, which needn't be the lowest way. What is added can squeeze the spectators into the rest of a small cell, which can cost more than on a wide face at this coverage. Only a metal atom that is added, bare or in a complex, may bond to spectators, and not if one of its ligands is their like. Any other bond to one counts as another species, and so as another step. Whether such a layer would form, or last at a process's temperature, isn't tested here. Each reactant and product is at its lowest found, in a cell of its own with the whole layer. But O3* was sought by landing the free molecule, so a lower form may lie behind a barrier. A path may pass through such a form, and the values still count from the given one.", "the_layer_alone_in_rev-vdW-DF2": {"copies_by_their_bonds": {"C to 3 Ru": 4, "C to 2 Ru": 2}}, "search": "The learned potential PET-MAD began 18 scans and 40 guesses with the bonds half made, tried tops in 80 further arrangements of the spectators, and refined the lowest. DFT tried 3 of its lowest paths, and a lower one may exist. Moves between sites, of the spectators too, are taken to be faster than the step.", "known_errors": ["Against 15 barriers of small molecules on Ru, Rh, Ir and NiAl, derived from measurements (three are those of functionals that match molecular beams, one of them RPBE), the mean absolute error was 0.41 eV (46% of the mean size) in rev-vdW-DF2, 0.50 (55%) in r²SCAN+rVV10, 0.35 (39%) in optB88-vdW and 0.16 (18%) in RPBE. On average rev-vdW-DF2 put the 7 from the gas 0.56 eV (77%) too low, the 5 splittings on the surface 0.29 eV (31%) too low and the 3 recombinations 0.28 eV (22%) too high. In rev-vdW-DF2, 29 differences between them of over 0.2 eV (0.87 on average) were 58% off, and 86% had the right sign. So rev-vdW-DF2 missed our pass mark (0.2 eV and 25%, with differences under 50% off and 85% right in sign). RPBE met it. Trends between faces are barely tested. No measured case had a halogen, a precursor or a large ligand, or was on Mo or a silicide.", "That check is of clean faces. Among spectators only two values were checked, water's binding among O on Ru and CO's barrier to burning among O on Rh (with 0.44 of a layer, against the measured 0.5), and the mean absolute error was 0.18 eV (20% of the mean size) in rev-vdW-DF2, 0.33 (37%) in r²SCAN+rVV10, 0.18 (21%) in optB88-vdW and 0.27 (30%) in RPBE. These are too few for a pass.", "A lower arrangement may exist. A fragment that is no step's reactant has seldom had such a start.", "Of 161 random states and tops on covered faces, a search twice as long from another seed found one lower by over 0.1 eV for 29 (18%), by 1.12 eV at most, and only a higher one for 25. It found one for 1 of the 2 that had none.", "In 14 random cases with no spin in the narrower cells, VASP's r²SCAN+rVV10 gave the saddles' heights over their two ends within 0.008 eV of this program's on average (1.0% of their mean size), and 0.04 eV at worst."], "outcome": "On the lowest proposed path DFT found no saddle, and its start relaxed straight to the products. The top is no stationary point: DFT relaxed it with its reacting coordinates held where PET-MAD's path was highest, and with springs on any other bond within the adsorbate that was about to part.", "reaction_energy_eV": {"covered": {"rev-vdW-DF2": -5.52, "r²SCAN+rVV10": -5.81, "optB88-vdW": -5.79, "RPBE": -4.97, "range": "0.84 eV, 15% of their mean size (0.29 eV without RPBE)", "signs": "agree"}}, "in_rev-vdW-DF2": {"apart": {"O3*": "it lies clear of the slab", "O*": "O to 3 Ru", "O2*": "O to 1 Ru (×2)"}, "along_the_path": {"top": {"eV_against_the_top_on_the_structures_mesh": 0.0, "parting_O2–O3_Å": 1.5, "bonded": "O to 1 Ru (×3)"}, "after": {"eV_against_the_top_on_the_structures_mesh": -2.23, "parting_O2–O3_Å": 2.8, "bonded": "O to 1 Ru; O to 2 Ru; O to 3 Ru"}}, "at_the_top": {"bonds_to_the_slab_Å": {"O1–Ru(s)": [2.01], "O2–Ru(s)": [2.25], "O3–Ru(s)": [2.01]}, "own_bonds_Å": {"O1–O2": 1.45, "O2–O3": 1.5}, "bader_charge_e": -1.05, "bader_charges_e": {"O1": -0.45, "O2": -0.13, "O3": -0.47}, "work_function_eV": {"the_layer_alone": 3.84, "with_it": 4.74}, "wavenumbers_cm-1": "251i 114 143 187 335 408 474 516 680", "to_the_nearest_spectators_Å": ["O2–H(l) 2.56", "O1–H(l) 2.64", "O3–C(l) 2.86"], "structure_Å": "O1 0.00 0.00 1.94; O2 1.01 1.03 2.01; O3 2.35 0.37 1.83; Ru(s) -0.30 -0.39 -0.01; Ru(s) 1.02 1.91 -0.06; Ru(s) 2.43 -0.37 -0.03; H(l) 0.53 3.50 2.51; H(l) -2.06 1.65 2.10; C(l) 5.07 -0.47 2.15"}}, "notes": ["Where a top lies below the reactants or the products, the barrier is only the rise to the higher of those."], "doubts": ["The barrier to getting through the layer from the gas has no estimate here, and may be what limits this step.", "Some of these results are doubtful; see the notes after them."], "notes_on_the_results": {"doubts": ["O3* has no bond to the surface, but a Bader charge of -0.55 e in rev-vdW-DF2. The energy of such a transfer of charge depends on the cell's area, and these functionals tend to overstate it.", "In rev-vdW-DF2 5 of 6 starts of O3* didn't stay as they were. The lowest of those became 3 O*, 6.80 eV below the given state, which may be short-lived.", "On PET-MAD 53 of 56 starts of O3* broke up, so it may split where it reaches the slab, as most of those starts put it in a ready hole in the layer. Its state is only the lowest that stayed whole.", "In rev-vdW-DF2 1 of 6 starts of O2* didn't stay as they were. The lowest of those became 2 O*, 1.91 eV below the given state, which may be short-lived."]}, "run_times": ["a search for a fragment's layers with the learned potential PET-MAD (120 atoms): 2,572 s on 16 vCPUs (AMD EPYC).", "anneals by molecular dynamics, and relaxations with a learned potential, and not DFT (88 atoms): 100 s on one shared H100.", "relaxations with a learned potential, and not DFT (88 atoms): 2 s on one shared H100.", "rev-vdW-DF2 relaxation of a slab in our DFT code, 4 runs (88 atoms): 51 to 123 s each on 16 vCPUs (AMD EPYC).", "rev-vdW-DF2 single point on a slab in our DFT code, with a search for lower electronic states, 3 runs (88 to 91 atoms): 33 to 293 s each on 16 vCPUs (AMD EPYC).", "a search for a fragment's poses with the learned potential PET-MAD (67 atoms): 125 s on 16 vCPUs (AMD EPYC).", "a search for a fragment's poses among spectators with the learned potential PET-MAD (91 atoms): 767 s on 16 vCPUs (Intel Xeon).", "a search for a step's saddles with the learned potential PET-MAD (91 atoms): 1,771 s on 16 vCPUs (Intel Xeon).", "rev-vdW-DF2 search for a saddle and its ends in our DFT code, with the learned potential PET-MAD choosing the steps (91 atoms): 3,619 s on 16 vCPUs (Intel Xeon).", "r²SCAN+rVV10 single point on a slab in our DFT code, with a search for lower electronic states, 2 runs (88 to 91 atoms): 124 to 191 s each on 16 vCPUs (AMD EPYC).", "optB88-vdW single point on a slab in our DFT code, with a search for lower electronic states, 2 runs (88 to 91 atoms): 43 to 95 s each on 16 vCPUs (AMD EPYC, Intel Xeon).", "RPBE single point on a slab in our DFT code, with a search for lower electronic states, 2 runs (88 to 91 atoms): 45 to 102 s each on 16 vCPUs (AMD EPYC, Intel Xeon).", "rev-vdW-DF2 force constants of an adsorbate by finite differences in our DFT code (91 atoms): 517 s on 16 vCPUs (Intel Xeon)."]}